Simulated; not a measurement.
{"material": "Co(0001) on Si₃N₄(0001) (β-silicon nitride structure)", "family": "metal films on covalent crystals", "design": {"metal": "Co(0001)", "substrate": "Si3N4(0001)"}, "interface": "Co(0001) on Si₃N₄(0001) (β-silicon nitride structure)", "metal_structure": "hcp", "model": "A clean film on a clean face, at 0 K. It is strained to a common cell with at least six of its atoms to a layer, and never to a smaller one or a multiple of that, even where the two lattices match, so it usually meets the face at many different sites. The work of adhesion is the work to part them, or twice the metal's surface energy if that is less. The contact angle follows from it by the Young–Dupré equation.", "method": "r²SCAN+rVV10 with PAW at 450 eV, in the DFT code. The learned potential PET-MAD searched for the face's reconstruction and the film's placing, and DFT relaxed the lowest that it found, with the ceramic's lower half held and the film's outer layers rigid. There is no dipole correction. Each material's crystal and surface energy, and an insulator's band edges, were calculated once beforehand, and aren't among this design's timed runs.", "check_against_measurements": {"summary": "This method failed its check. The work of adhesion was compared with published wetting, mostly read at second hand. Nearly all is of liquid drops, whose works were divided by 0.78, the median ratio of the liquids' measured tensions to the calculated surface energies. On 27 pairs, changes were 0.65 J/m² off, where 0.45 was allowed and predicting none gives 0.61, and the values were 0.7 J/m² too high on average, perhaps because the measured faces were oxidised. Changes of metal on one crystal were 0.44 off, against 0.70, and changes of crystal 0.92, against 0.36. The angle was not scored, and the height and the barrier are unchecked. Only six of the listed crystals were compared, and no film of Sb, Bi or a compound.", "properties": {}}, "known_limit": "The work to part is the strained film's, while the metal's surface energy is the unstrained one. The contact angle, the cap on the work of adhesion and any interface energy therefore mix the two, and may be biased where the strain changes the film's area by over 5%, as it does in this cell. The size of that bias wasn't calculated.", "warnings": ["The pair was screened for reactions by a potential with no spin, which can miss this metal's."], "work_of_adhesion_J_per_m2": 2.44, "work_to_part_J_per_m2": 2.44, "work_to_part_before_sides_relax_J_per_m2": 3.92, "work_to_part_by_PET_MAD_J_per_m2": 2.85, "given_back_as_sides_relax_J_per_m2": {"film": 0.45, "ceramic": 1.03}, "contact_angle_degrees": 92, "metal_surface_energy_J_per_m2": 2.55, "ceramic_surface_energy_mean_of_both_faces_J_per_m2": 3.14, "first_layer_above_highest_ceramic_atom_angstrom": 1.69, "first_layer_to_nearest_ceramic_atom": {"Co–Si": {"least_angstrom": 2.19, "mean_angstrom": 2.58, "film_atoms": 9, "film_atoms_near_the_least": 6, "near_means_within_angstrom": 0.35}, "Co–N": {"least_angstrom": 1.99, "mean_angstrom": 2.35, "film_atoms": 9, "film_atoms_near_the_least": 6, "near_means_within_angstrom": 0.35}}, "in_the_top_angstrom_of_a_cell_of_the_bare_face": "4 N and 3 Si", "area_angstrom2": 50.0, "film_principal_strains": [0.0272, 0.0272], "angle_as_laid_between_film_shortest_in_plane_bond_and_face_shortest_repeat_degrees": 0.0, "k_mesh": [4, 4, 1], "electron_barrier_with_HSE06_edges_eV": 3.93, "ceramic_HSE06_gap_on_its_mesh_eV": 5.77, "barrier_range_over_the_middle_atoms_eV": 0.65, "barrier_definition": "The bulk's HSE06 conduction edge, lined up on the electrostatic potential at the slab's middle atoms, less the slab's r²SCAN+rVV10 Fermi level. The range is the span of those atoms' line-ups. That span is between single sites of a thin, relaxed slab, and isn't the mean's error. In 173 test designs the innermost atoms alone moved the mean by at most about 0.25 eV.", "bulk_HSE06_and_r2SCAN_edges_seconds_on_16_CPUs": 40, "structure_relaxed_by_PET_MAD": {"cell_angstrom": [[7.595, 0.0, 0.0], [-3.798, 6.578, 0.0], [0.0, 0.0, 26.363]], "elements": ["Si", "Si", "Si", "N", "N", "N", "N", "Si", "Si", "Si", "N", "N", "N", "N", "Si", "Si", "Si", "N", "N", "N", "N", "Si", "Si", "Si", "N", "N", "N", "N", "Si", "Si", "Si", "N", "N", "N", "N", "Si", "Si", "Si", "N", "N", "N", "N", "Co", "Co", "Co", "Co", "Co", "Co", "Co", "Co", "Co", "Co", "Co", "Co", "Co", "Co", "Co", "Co", "Co", "Co", "Co", "Co", "Co", "Co", "Co", "Co", "Co", "Co", "Co", "Co", "Co", "Co", "Co", "Co", "Co", "Co", "Co", "Co"], "positions_angstrom": [[-2.221, 4.94, 6.086], [-0.219, 2.885, 6.134], [3.218, 6.413, 6.392], [1.299, 0.071, 6.286], [6.45, 1.471, 6.015], [3.501, 4.756, 5.941], [-0.791, 4.268, 5.5], [5.332, 1.457, 7.413], [3.554, 3.791, 7.425], [2.172, 1.129, 7.339], [1.731, 6.329, 7.454], [-2.39, 4.229, 7.655], [1.021, 2.484, 7.339], [3.681, 2.038, 7.194], [-1.591, 5.059, 8.875], [0.212, 2.671, 8.875], [1.379, 5.426, 8.875], [2.391, 0.204, 8.875], [6.223, 1.969, 8.875], [2.779, 4.405, 8.875], [0.0, 4.385, 8.875], [5.391, 1.509, 10.323], [3.61, 3.942, 10.327], [2.447, 1.171, 10.327], [1.372, 6.365, 10.352], [-2.379, 4.572, 10.333], [1.021, 2.155, 10.321], [3.811, 2.221, 10.327], [-1.463, 5.024, 11.683], [0.24, 2.608, 11.824], [1.386, 5.446, 11.85], [2.45, 0.166, 11.695], [6.225, 1.969, 11.768], [2.835, 4.512, 11.787], [0.08, 4.319, 11.859], [5.429, 1.547, 13.246], [3.696, 4.196, 13.252], [1.777, 0.338, 13.286], [1.214, 6.438, 13.291], [-2.352, 5.003, 13.154], [0.937, 1.916, 13.262], [3.946, 2.487, 13.432], [2.132, 11.159, 14.969], [4.762, 6.665, 15.339], [-0.441, 11.106, 15.332], [3.549, 8.762, 14.824], [2.201, 6.591, 14.993], [4.727, 11.038, 15.096], [0.952, 9.031, 15.177], [7.346, 6.581, 14.851], [6.151, 8.87, 14.6], [6.14, 5.911, 16.952], [4.736, 8.229, 16.954], [3.371, 6.009, 17.045], [3.407, 10.28, 16.859], [2.248, 8.131, 16.92], [8.549, 5.956, 16.96], [0.979, 10.408, 17.025], [7.195, 8.119, 16.905], [5.898, 10.259, 16.994], [2.195, 11.072, 18.86], [4.727, 6.687, 18.86], [-0.336, 11.072, 18.86], [3.461, 8.88, 18.86], [2.195, 6.687, 18.86], [4.727, 11.072, 18.86], [0.93, 8.88, 18.86], [7.259, 6.687, 18.86], [5.993, 8.88, 18.86], [5.993, 5.957, 20.863], [4.727, 8.149, 20.863], [3.461, 5.957, 20.863], [3.461, 10.342, 20.863], [2.195, 8.149, 20.863], [8.525, 5.957, 20.863], [0.93, 10.342, 20.863], [7.259, 8.149, 20.863], [5.993, 10.342, 20.863]]}, "structure_relaxed_by_DFT": {"cell_angstrom": [[7.595, 0.0, 0.0], [-3.798, 6.578, 0.0], [0.0, 0.0, 26.363]], "elements": ["Si", "Si", "Si", "N", "N", "N", "N", "Si", "Si", "Si", "N", "N", "N", "N", "Si", "Si", "Si", "N", "N", "N", "N", "Si", "Si", "Si", "N", "N", "N", "N", "Si", "Si", "Si", "N", "N", "N", "N", "Si", "Si", "Si", "N", "N", "N", "N", "Co", "Co", "Co", "Co", "Co", "Co", "Co", "Co", "Co", "Co", "Co", "Co", "Co", "Co", "Co", "Co", "Co", "Co", "Co", "Co", "Co", "Co", "Co", "Co", "Co", "Co", "Co", "Co", "Co", "Co", "Co", "Co", "Co", "Co", "Co", "Co"], "positions_angstrom": [[-2.221, 4.94, 6.086], [-0.219, 2.885, 6.134], [3.218, 6.413, 6.392], [1.299, 0.071, 6.286], [6.45, 1.471, 6.015], [3.501, 4.756, 5.941], [-0.791, 4.268, 5.5], [5.332, 1.457, 7.413], [3.554, 3.791, 7.425], [2.172, 1.129, 7.339], [1.731, 6.329, 7.454], [-2.39, 4.229, 7.655], [1.021, 2.484, 7.339], [3.681, 2.038, 7.194], [-1.591, 5.059, 8.875], [0.212, 2.671, 8.875], [1.379, 5.426, 8.875], [2.391, 0.204, 8.875], [6.223, 1.969, 8.875], [2.779, 4.405, 8.875], [0.0, 4.385, 8.875], [5.385, 1.506, 10.31], [3.606, 3.95, 10.337], [2.458, 1.182, 10.315], [1.374, 6.362, 10.343], [-2.386, 4.594, 10.346], [1.027, 2.157, 10.317], [3.815, 2.23, 10.303], [-1.481, 5.044, 11.711], [0.233, 2.598, 11.815], [1.375, 5.451, 11.856], [2.52, 0.178, 11.679], [6.216, 1.988, 11.735], [2.815, 4.494, 11.798], [0.062, 4.315, 11.902], [5.394, 1.555, 13.186], [3.684, 4.208, 13.285], [1.856, 0.414, 13.25], [1.237, 6.461, 13.264], [-2.406, 5.124, 13.178], [0.905, 1.868, 13.231], [3.981, 2.506, 13.418], [2.123, 11.154, 15.086], [4.629, 6.602, 15.349], [-0.531, 11.118, 15.412], [3.471, 8.747, 14.839], [2.16, 6.593, 15.06], [4.61, 10.996, 15.225], [0.981, 9.056, 15.24], [7.308, 6.662, 14.979], [6.101, 8.942, 14.78], [6.036, 5.968, 17.067], [4.688, 8.188, 17.017], [3.394, 5.986, 17.209], [3.349, 10.305, 17.044], [2.188, 8.128, 17.022], [8.497, 5.947, 17.044], [0.894, 10.38, 17.16], [7.206, 8.148, 17.001], [5.877, 10.244, 17.126], [2.151, 11.072, 19.089], [4.682, 6.687, 19.089], [-0.381, 11.072, 19.089], [3.416, 8.879, 19.089], [2.151, 6.687, 19.089], [4.682, 11.072, 19.089], [0.885, 8.879, 19.089], [7.214, 6.687, 19.089], [5.948, 8.879, 19.089], [5.948, 5.956, 21.093], [4.682, 8.149, 21.093], [3.416, 5.956, 21.093], [3.416, 10.341, 21.093], [2.151, 8.149, 21.093], [8.48, 5.956, 21.093], [0.885, 10.341, 21.093], [7.214, 8.149, 21.093], [5.948, 10.341, 21.093]]}, "notes_on_the_results": {"warnings": ["Relaxed from where they part, the two sides would give 2.55 J/m². The work to part is less, since a side lies lower when it's relaxed as it was first made."]}, "run_times": ["search of a film's placings with PET-MAD (78 atoms): 65 s on 16 vCPUs (Intel Xeon).", "r²SCAN+rVV10 relaxation of a slab, 5 runs (36 to 78 atoms): 60 to 2,154 s each on 16 vCPUs (AMD EPYC, Intel Xeon).", "r²SCAN+rVV10 levels of a slab (78 atoms): 112 s on 16 vCPUs (Intel Xeon)."]}